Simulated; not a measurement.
{"formula": "La2Ni4Sn3Sb", "space_group": "P-4m2", "property": "Mössbauer parameters", "of": {"nucleus": "119Sn"}, "method": {"name": "r²SCAN", "program": "dft", "known_error": "In our tests its isomer shifts missed 27 measured ones by 0.12 mm/s on average, and its splittings were typically a quarter off, and too large for tin(II)."}, "notes": ["The parameters are for atoms at rest. Velocities are for the γ ray of 23.87 keV. The splitting has the sign of eQVzz, for the excited level's tabulated quadrupole moment Q of −132 mb (Stone, IAEA, INDC(NDS)-0833, 2021). A site's number counts its element's sites in the structure's order.", "The isomer shift is against CaSnO₃ or SnO₂, from the density at the nucleus by a straight line that is fitted to the measured shifts of 27 sites. How well it ranks similar crystals hasn't been tested.", "Spin–orbit coupling is left out, which can move the gradients at and beside Sn and Sb. In our tests it moved some heavy elements' by next to nothing, and Bi's in Bi₂Se₃ by over half."], "structure": {"cell": {"a": 4.495, "c": 10.065}, "sites": [["La", "2g", 0, 0.5, 0.2401], ["Ni", "1a", 0, 0, 0], ["Ni", "1b", 0.5, 0.5, 0], ["Ni", "2g", 0, 0.5, 0.6223], ["Sn", "1c", 0.5, 0.5, 0.5], ["Sn", "2g", 0, 0.5, 0.8766], ["Sb", "1d", 0, 0, 0.5]], "relaxed_in": "r²SCAN", "starting_structure": "a calculated one from the Alexandria database"}, "values": {"sites": {"Sn1": {"isomer_shift_mm_per_s": 1.87, "quadrupole_splitting_mm_per_s": 1.42, "Vzz_1e21_V_per_m2": -17.1, "asymmetry": 0, "Vzz_axis": "along c"}, "Sn2": {"isomer_shift_mm_per_s": 1.68, "quadrupole_splitting_mm_per_s": -0.12, "Vzz_1e21_V_per_m2": 1.48, "asymmetry": 0.24, "Vzz_axis": "along c (towards a neighbouring Ni)"}}, "mean_isomer_shift_mm_per_s": 1.74}, "ground_state": {"method": "r²SCAN", "program": "dft", "energy_above_hull_meV_per_atom": 55, "magnetic_order": "none"}, "notes_on_the_results": {"notes": ["By Löwdin's projections, Sn1's valence shell holds 1.46 s and 2.90 p electrons, of which the p orbital along the axis of Vzz holds 1.13 electrons, and the two across it 0.89 each on average; Sn2's valence shell holds 1.42 s and 3.13 p electrons, of which the p orbital along the axis of Vzz holds 1.03 electrons, and the two across it 1.05 each on average. These counts move charge from anions to cations, so they compare only between sites with like neighbours, and to about 0.03 electron. In our tests such counts followed large changes of a gradient, but not always those of about 10%. In a few test crystals an s electron was worth about +3.6 mm/s of shift, and a p electron −0.4."]}, "run_times": {"this_property": ["r²SCAN single point with electric field gradients, 2 runs (10 atoms): 27 s (968 k-points) and 41 s (1,960 k-points) on 16 vCPUs (AMD EPYC).", "r²SCAN single point (10 atoms, 432 k-points): 64 s on 4 vCPUs (AMD EPYC).", "Together these used 22 vCPU-minutes."]}}